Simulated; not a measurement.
{"material": "amorphous SiO₂/largely crystalline HfO₂ with an oxide layer of 75% Dy and 25% Ti", "family": "dipole layers between amorphous silica and largely crystalline hafnia", "design": {"dopant": "Dy", "codopant": "Ti", "share": 25}, "added_cations_1e14_per_cm2": {"Dy": 5.44, "Ti": 1.81}, "method": "Learned potentials made this structure. NEP89 quenched the two films, and PET-MAD relaxed them, and then, with every mass set to 25 u, melted the middle of the stack at 5000 K, held it at 3200 K for 4.5 ps, cooled it to 1400 K in 9 ps and then to 100 K, and relaxed it. r²SCAN in our DFT code at 500 eV (PAW, Γ point, dipole correction) then relaxed it for up to 12 steps, towards 0.12 eV/Å. Atoms tagged 0 stayed where the potentials put them, and those tagged 2 moved as one body. The undoped stacks' and crystalline oxides' values were calculated beforehand in our DFT code, with the same PAW files. A threshold shift is the vacuum step of a blank, which is the same stack with a layer of HfO₂, less this stack's. The learned potential is poor for open 4f shells, so it melted Y in place of Dy, and only the DFT relaxation tells the two apart. There Dy is trivalent, with its 4f electrons held in the core, so their levels are left out of the gap.", "check_against_measurements": "This method missed its check: for six elements, differences between mean shifts were 0.32 V off, where 0.25 was allowed and predicting no change gives 0.44. That supports a large change's direction, and not its size. The other quantities are unchecked. Measured with Dy alone, in other stacks: about −0.25 V from a 1 nm cap, of which an unknown share reached the interface (Van Elshocht et al., Journal of Vacuum Science and Technology B 27, 209, 2009). Measured with Ti alone, in other stacks: about +0.25 V for 1 nm of its oxide (Maeng et al., Applied Physics Letters 96, 082905, 2010).", "limits": "There is no silicon channel, gate metal or fixed charge, and the layer was put at the interface by hand. The potentials have no explicit long-range electrostatics. PET-MAD's energies favour large dipoles more than r²SCAN's do, so it probably exaggerates differences between layers. The slab's free faces can set its gap. The melt's height is fixed by an assumed volume for each oxide, which the added thickness mostly repeats.", "note": "This is one small glass. Its step scatters from glass to glass by 0.6 to 1.2 V, depending on the layer, so only the mean of many is a prediction. A state's shares are as our DFT code divides it among the atoms, and another division would give other shares.", "caution": "Some of these results are doubtful; see the notes after them.", "zero_of_the_shifts": "The blank only adds HfO₂ to HfO₂, which should shift nothing, yet its vacuum step lies 0.26 ± 0.05 V from that of the stack with no layer, for an unknown cause. So the zero of these shifts is unsure by about that much, and those from the blank were mostly more negative than the measured ones. This layer's mean shift is negative from the blank and positive from the stack with no layer, so the calculation doesn't show which way it moves a threshold.", "threshold_shift_of_all_cells_V": {"mean": -0.188, "standard_error": 0.069, "cells": 127, "mean_from_the_stack_with_no_layer": 0.077}, "r2SCAN": {"vacuum_step_hafnia_less_silica_eV": -1.161, "slab_gap_eV": 2.827, "highest_filled_state_shares": {"Si": 0.0, "O": 0.94, "Hf": 0.05, "Ti": 0.0, "Dy": 0.01}, "lowest_empty_state_shares": {"Si": 0.0, "O": 0.21, "Hf": 0.01, "Ti": 0.76, "Dy": 0.01}, "threshold_shift_V": -0.455, "largest_force_left_eV_per_angstrom": 0.105, "dopants": {"Dy": {"effective_coordination_number": 5.46, "oxygen_bond_angstrom": 2.278, "share_of_its_oxygens_on_Si": 0.29, "share_of_its_oxygens_on_Hf": 0.62}, "Ti": {"effective_coordination_number": 5.51, "oxygen_bond_angstrom": 1.973, "share_of_its_oxygens_on_Si": 0.36, "share_of_its_oxygens_on_Hf": 0.55}}, "Si_O_Si_bridges": 43, "oxygens_on_one_Si": 10, "O_O_bonds": 0}, "structure_from_the_learned_potentials": {"cell_angstrom": [10.5, 10.5, 29.0], "elements": "Si O Si O O O O O O Si O O O O Si Si O Si O Si O O O O Si O Si Si O O Si O O Si Si Si O O O Si O Si O O O Si Si Si Si O O O O O O O O O O O Si Si O O Si O O Si O O O O Hf O O O O O O O O O O O Hf Hf Hf O Hf O O O O O Hf Hf O O Hf O Hf O O O Hf O O O O Hf Hf O O Hf O O O O Hf Hf O O Hf Hf O O Hf O O Hf O O O Hf Hf O O O Hf O Hf O Hf O Ti O Dy O Dy O O O O O O Dy O O Dy Ti Dy Dy O O O", "tags": "111010101100101011100001100001100000100110101101111001101110001000011100111121222112111212221112212122221211222122212111211211122111122112212222111111111111111111111", "positions_angstrom": [[3.364, 9.543, 11.87], [0.682, 2.395, 13.048], [0.521, 9.594, 13.36], [9.895, 1.526, 6.363], [10.434, 0.868, 10.387], [2.95, 8.216, 5.641], [1.915, 9.925, 12.552], [3.954, 6.67, 9.066], [7.74, 4.131, 12.787], [0.491, 1.861, 14.57], [7.539, 0.433, 5.595], [5.524, 9.154, 5.566], [0.559, 8.226, 14.282], [8.316, 4.594, 8.007], [9.183, 0.368, 11.267], [4.426, 3.384, 8.889], [3.417, 2.574, 12.798], [7.232, 4.514, 9.189], [1.786, 2.615, 10.719], [0.412, 2.685, 6.906], [1.203, 8.597, 7.552], [1.874, 0.763, 8.531], [1.94, 2.366, 6.49], [7.256, 5.966, 9.88], [6.276, 6.761, 10.883], [10.326, 4.081, 6.341], [7.068, 9.426, 6.036], [8.041, 10.284, 8.636], [0.317, 2.795, 8.535], [5.777, 8.124, 10.098], [1.927, 3.097, 12.279], [9.375, 7.399, 7.587], [2.1, 6.208, 7.135], [9.219, 7.242, 5.969], [4.06, 9.236, 6.296], [2.875, 1.327, 7.341], [1.856, 2.177, 15.347], [3.12, 4.274, 8.561], [8.546, 5.795, 5.644], [7.475, 2.859, 11.828], [4.178, 8.575, 12.893], [1.636, 7.568, 6.363], [5.042, 5.853, 11.356], [5.764, 4.244, 8.536], [7.53, 3.336, 10.282], [4.56, 1.991, 11.771], [8.265, 1.59, 6.472], [4.343, 8.219, 9.316], [0.627, 6.8, 10.758], [4.495, 2.831, 10.404], [7.106, 7.037, 12.289], [0.289, 7.352, 5.436], [3.415, 0.221, 6.297], [9.971, 6.025, 11.568], [3.297, 8.929, 10.354], [9.588, 9.929, 8.3], [6.063, 2.194, 12.308], [9.748, 9.763, 12.335], [8.0, 10.28, 10.268], [7.849, 1.303, 8.05], [10.303, 8.498, 8.35], [2.657, 5.803, 8.61], [1.464, 5.904, 9.687], [7.112, 9.356, 7.668], [8.732, 4.411, 6.463], [4.313, 8.902, 7.847], [8.168, 8.371, 5.435], [0.999, 1.748, 9.565], [3.966, 9.277, 16.027], [0.042, 8.064, 9.892], [4.19, 2.051, 7.986], [7.878, 3.098, 5.97], [3.777, 2.12, 15.793], [5.402, 5.038, 14.027], [7.713, 8.37, 19.748], [2.439, 9.186, 18.086], [0.694, 4.222, 23.564], [0.302, 0.244, 14.515], [4.196, 4.222, 23.564], [0.695, 9.471, 23.565], [9.447, 1.812, 21.555], [6.198, 7.19, 14.964], [2.37, 3.547, 18.861], [7.696, 9.47, 23.564], [7.743, 9.74, 18.224], [1.194, 4.86, 18.08], [5.829, 7.259, 19.455], [4.197, 9.47, 23.564], [4.363, 9.87, 17.974], [5.946, 9.788, 21.745], [5.944, 1.815, 21.555], [9.447, 9.787, 21.744], [5.987, 6.098, 17.538], [6.05, 8.628, 17.823], [7.118, 4.563, 18.333], [2.445, 8.32, 23.135], [4.192, 7.03, 23.502], [8.875, 5.707, 17.584], [9.447, 3.071, 23.137], [7.589, 3.593, 16.568], [4.196, 5.655, 22.034], [7.698, 4.221, 23.565], [7.698, 7.029, 23.505], [4.197, 1.781, 23.512], [9.429, 7.226, 19.393], [2.445, 4.54, 21.746], [4.275, 0.794, 19.876], [4.251, 0.407, 11.696], [9.447, 4.535, 21.742], [5.946, 3.07, 23.138], [9.447, 8.32, 23.136], [7.8, 0.557, 19.902], [0.696, 7.029, 23.509], [4.197, 0.408, 22.039], [2.44, 7.066, 21.551], [4.307, 8.649, 19.645], [0.697, 1.78, 23.51], [7.842, 3.079, 19.543], [4.797, 5.753, 15.799], [2.48, 7.635, 19.493], [2.448, 1.818, 21.556], [0.582, 8.217, 19.749], [9.414, 1.868, 19.261], [2.446, 3.072, 23.139], [0.711, 0.992, 19.763], [6.148, 0.718, 17.823], [2.511, 1.717, 19.359], [5.947, 4.538, 21.746], [5.947, 7.063, 21.553], [6.091, 1.883, 19.487], [7.534, 5.85, 19.878], [10.154, 3.373, 17.916], [8.888, 0.894, 17.619], [7.697, 0.405, 22.037], [0.695, 5.657, 22.035], [9.197, 8.405, 17.678], [1.645, 7.206, 11.987], [7.696, 1.779, 23.507], [0.697, 0.408, 22.038], [0.485, 5.647, 19.742], [7.698, 5.654, 22.035], [9.449, 7.063, 21.553], [5.946, 8.32, 23.135], [2.447, 9.792, 21.747], [9.43, 4.172, 16.337], [3.216, 6.637, 15.015], [7.54, 1.402, 15.872], [8.635, 5.839, 14.673], [7.964, 7.349, 16.197], [2.259, 6.566, 17.738], [5.458, 3.501, 18.7], [4.118, 3.95, 16.219], [1.913, 4.652, 12.712], [5.392, 1.143, 15.07], [0.5, 5.065, 16.013], [0.229, 6.02, 13.516], [4.174, 6.132, 19.921], [7.481, 9.674, 15.777], [3.542, 6.292, 12.739], [7.079, 5.692, 13.536], [2.068, 8.164, 16.148], [5.537, 9.323, 14.609], [9.637, 2.542, 15.214], [3.372, 1.231, 17.532], [8.531, 1.628, 12.074]]}, "structure_after_r2SCAN": {"cell_angstrom": [10.5, 10.5, 29.0], "elements": "Si O Si O O O O O O Si O O O O Si Si O Si O Si O O O O Si O Si Si O O Si O O Si Si Si O O O Si O Si O O O Si Si Si Si O O O O O O O O O O O Si Si O O Si O O Si O O O O Hf O O O O O O O O O O O Hf Hf Hf O Hf O O O O O Hf Hf O O Hf O Hf O O O Hf O O O O Hf Hf O O Hf O O O O Hf Hf O O Hf Hf O O Hf O O Hf O O O Hf Hf O O O Hf O Hf O Hf O Ti O Dy O Dy O O O O O O Dy O O Dy Ti Dy Dy O O O", "tags": "111010101100101011100001100001100000100110101101111001101110001000011100111121222112111212221112212122221211222122212111211211122111122112212222111111111111111111111", "positions_angstrom": [[3.217, 9.567, 11.738], [0.613, 2.426, 12.883], [0.398, 9.676, 13.256], [9.895, 1.526, 6.363], [10.385, 0.906, 10.357], [2.95, 8.216, 5.641], [1.79, 9.978, 12.424], [3.954, 6.67, 9.066], [7.542, 4.166, 12.78], [0.346, 1.965, 14.419], [7.539, 0.433, 5.595], [5.524, 9.154, 5.566], [0.405, 8.3, 14.13], [8.316, 4.594, 8.007], [9.113, 0.446, 11.222], [4.426, 3.384, 8.889], [3.366, 2.55, 12.827], [7.222, 4.58, 9.169], [1.847, 2.57, 10.66], [0.412, 2.685, 6.906], [1.203, 8.597, 7.552], [1.874, 0.763, 8.531], [1.94, 2.366, 6.49], [7.247, 6.085, 9.743], [6.459, 6.934, 10.86], [10.326, 4.081, 6.341], [7.068, 9.426, 6.036], [8.041, 10.284, 8.636], [0.317, 2.795, 8.535], [5.72, 8.196, 10.115], [1.894, 3.114, 12.198], [9.375, 7.399, 7.587], [2.1, 6.208, 7.135], [9.219, 7.242, 5.969], [4.06, 9.236, 6.296], [2.875, 1.327, 7.341], [1.67, 2.346, 15.229], [3.12, 4.274, 8.561], [8.546, 5.795, 5.644], [7.402, 2.912, 11.798], [4.059, 8.573, 12.684], [1.636, 7.568, 6.363], [5.432, 5.916, 11.62], [5.764, 4.244, 8.536], [7.505, 3.422, 10.272], [4.503, 1.989, 11.75], [8.265, 1.59, 6.472], [4.309, 8.236, 9.3], [0.573, 6.771, 10.71], [4.456, 2.911, 10.432], [7.343, 7.273, 12.181], [0.289, 7.352, 5.436], [3.415, 0.221, 6.297], [9.956, 5.941, 11.49], [3.182, 8.962, 10.224], [9.588, 9.929, 8.3], [6.029, 2.125, 12.223], [9.614, 9.822, 12.274], [7.934, 10.316, 10.254], [7.849, 1.303, 8.05], [10.303, 8.498, 8.35], [2.657, 5.803, 8.61], [1.459, 5.9, 9.66], [7.112, 9.356, 7.668], [8.732, 4.411, 6.463], [4.313, 8.902, 7.847], [8.168, 8.371, 5.435], [0.989, 1.738, 9.548], [3.943, 9.252, 15.672], [-0.002, 8.056, 9.882], [4.19, 2.051, 7.986], [7.878, 3.098, 5.97], [3.644, 2.345, 15.386], [5.169, 5.019, 13.963], [7.704, 8.49, 19.351], [2.4, 9.401, 17.756], [0.647, 4.333, 23.13], [0.246, 0.33, 14.41], [4.149, 4.334, 23.13], [0.648, 9.582, 23.13], [9.4, 1.924, 21.121], [5.982, 7.254, 14.579], [2.25, 3.533, 18.513], [7.649, 9.581, 23.13], [7.756, 9.868, 17.842], [1.199, 4.888, 17.63], [5.808, 7.395, 19.046], [4.15, 9.582, 23.13], [4.372, 9.99, 17.529], [5.9, 9.899, 21.31], [5.897, 1.926, 21.121], [9.4, 9.899, 21.31], [5.89, 6.221, 17.174], [6.089, 8.73, 17.388], [7.0, 4.656, 17.982], [2.398, 8.432, 22.701], [4.146, 7.142, 23.068], [8.738, 5.852, 17.206], [9.4, 3.182, 22.703], [7.463, 3.697, 16.234], [4.149, 5.767, 21.6], [7.651, 4.332, 23.131], [7.651, 7.14, 23.071], [4.15, 1.892, 23.077], [9.404, 7.322, 18.959], [2.399, 4.651, 21.312], [4.232, 0.88, 19.445], [4.145, 0.422, 11.61], [9.4, 4.646, 21.308], [5.899, 3.182, 22.704], [9.4, 8.431, 22.701], [7.758, 0.682, 19.485], [0.649, 7.14, 23.074], [4.15, 0.52, 21.605], [2.393, 7.178, 21.116], [4.304, 8.769, 19.192], [0.65, 1.891, 23.076], [7.756, 3.187, 19.148], [4.518, 5.907, 15.609], [2.462, 7.753, 19.084], [2.401, 1.929, 21.122], [0.55, 8.312, 19.303], [9.38, 2.039, 18.822], [2.399, 3.184, 22.705], [0.611, 1.051, 19.348], [6.139, 0.812, 17.411], [2.428, 1.692, 18.903], [5.9, 4.649, 21.312], [5.9, 7.175, 21.118], [6.03, 1.978, 19.072], [7.481, 5.964, 19.476], [10.053, 3.569, 17.552], [8.856, 1.026, 17.205], [7.65, 0.517, 21.603], [0.649, 5.769, 21.6], [9.164, 8.508, 17.251], [1.588, 7.241, 11.905], [7.649, 1.89, 23.072], [0.651, 0.519, 21.604], [0.48, 5.748, 19.259], [7.651, 5.766, 21.601], [9.402, 7.174, 21.118], [5.899, 8.432, 22.7], [2.4, 9.903, 21.313], [9.214, 4.45, 15.936], [2.962, 6.728, 14.66], [7.453, 1.532, 15.496], [8.485, 5.873, 14.49], [7.758, 7.498, 15.857], [2.281, 6.684, 17.321], [5.357, 3.59, 18.303], [3.735, 4.16, 16.046], [1.931, 4.673, 12.553], [5.25, 1.252, 14.78], [0.417, 5.17, 15.63], [0.222, 6.095, 13.463], [4.137, 6.26, 19.491], [7.407, 9.783, 15.328], [3.495, 6.328, 12.572], [6.788, 5.803, 13.302], [1.955, 8.342, 15.857], [5.479, 9.487, 14.215], [9.474, 2.677, 14.918], [3.378, 1.333, 17.074], [8.485, 1.707, 12.034]]}, "notes_on_the_results": {"known_limit": "Where our DFT code holds a lanthanide's 4f shell in the core, it uses pslibrary's PAW files with an added f projector. That projector was set by agreement with VASP, so a repeat in VASP isn't wholly independent. "}, "run_times": ["melt and quench of 2 cells with the learned potential PET-MAD, 64 runs (165 atoms): 1,990 to 5,839 s each on 4 vCPUs (AMD EPYC, Intel Xeon).", "r²SCAN relaxation in our DFT code, 128 runs (165 atoms): 114 to 1,464 s each on 16 vCPUs (AMD EPYC, Intel Xeon).", "HSE06 single point in our DFT code, 4 runs (165 atoms): 517 to 882 s each on 16 vCPUs (AMD EPYC)."]}